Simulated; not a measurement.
{"material": "Sn(100) on ZrO₂(111) (baddeleyite structure)", "family": "metal films on oxides and halides", "design": {"metal": "Sn(100)", "substrate": "ZrO2(111)"}, "interface": "Sn(100) on ZrO₂(111) (baddeleyite structure)", "metal_structure": "β-tin", "model": "A clean film on a clean face, at 0 K. It is strained to a common cell with at least six of its atoms to a layer, and never to a smaller one or a multiple of that, even where the two lattices match, so it usually meets the face at many different sites. The work of adhesion is the work to part them, or twice the metal's surface energy if that is less. The contact angle follows from it by the Young–Dupré equation.", "method": "r²SCAN+rVV10 with PAW at 450 eV, in the DFT code. The learned potential PET-MAD searched for the face's reconstruction and the film's placing, and DFT relaxed the lowest that it found, with the ceramic's lower half held and the film's outer layers rigid. There is no dipole correction. Each material's crystal and surface energy, and an insulator's band edges, were calculated once beforehand, and aren't among this design's timed runs.", "check_against_measurements": {"summary": "The work of adhesion was compared with published wetting, mostly read at second hand (Harding 1970, Ogino 1973, Li 1992, Gladkikh 2015, and others). Nearly all is of liquid drops, whose works were divided by 0.78, the median ratio of the liquids' measured tensions to the calculated surface energies. On 46 pairs, changes were 0.73 J/m² off, against 0.84 for predicting none, but changes of substrate alone were no better than predicting none, and Fe, Co and Ni on silica came out about 1 J/m² too low. So the least change is supported only for a change of metal. A single contact angle, fitted to all pairs, does better, at 0.60. Pairs that reacted in the laboratory were left out, though some are allowed here, such as Ti on MgO. The angle was not scored, and the height and the barrier are unchecked. Three pairs that were found later, on Y₂O₃ and BaTiO₃, were missed by 0.4 to 0.6 J/m², and leave those figures nearly as they are. Only 16 of the listed crystals were compared, so the rest are unchecked, as are films of Sb, Bi and compounds.", "properties": {"work of adhesion": {"bar": "missed, with an error in a change of 0.73 J/m² where at most 0.45 was allowed, and 73% of signs right where 80% were needed", "least_change_taken_as_resolved": "0.8 J/m²"}}, "failed": {"a work of adhesion's change between two substrates": "an error in a change of 0.68 J/m², against a bar of 0.45 and 0.60 for predicting no change"}}, "work_of_adhesion_J_per_m2": 0.47, "work_to_part_J_per_m2": 0.47, "work_to_part_before_sides_relax_J_per_m2": 0.62, "work_to_part_by_PET_MAD_J_per_m2": 0.14, "given_back_as_sides_relax_J_per_m2": {"film": 0.07, "ceramic": 0.08}, "contact_angle_degrees": 102, "metal_surface_energy_J_per_m2": 0.59, "ceramic_surface_energy_mean_of_both_faces_J_per_m2": 1.57, "first_layer_above_highest_ceramic_atom_angstrom": 2.28, "first_layer_to_nearest_ceramic_atom": {"Sn–O": {"least_angstrom": 2.26, "mean_angstrom": 2.96, "film_atoms": 16, "film_atoms_near_the_least": 3, "near_means_within_angstrom": 0.35}, "Sn–Zr": {"least_angstrom": 3.41, "mean_angstrom": 3.72, "film_atoms": 16, "film_atoms_near_the_least": 9, "near_means_within_angstrom": 0.35}}, "in_the_top_angstrom_of_a_cell_of_the_bare_face": "4 O and 1 Zr", "area_angstrom2": 148.3, "film_principal_strains": [0.0168, -0.0154], "angle_as_laid_between_film_shortest_in_plane_bond_and_face_shortest_repeat_degrees": 43.5, "k_mesh": [3, 2, 1], "electron_barrier_with_HSE06_edges_eV": 1.23, "ceramic_HSE06_gap_on_its_mesh_eV": 5.23, "barrier_range_over_the_middle_atoms_eV": 0.89, "barrier_definition": "The bulk's HSE06 conduction edge, lined up on the electrostatic potential at the slab's middle atoms, less the slab's r²SCAN+rVV10 Fermi level. The range is the span of those atoms' line-ups. That span is between single sites of a thin, relaxed slab, and isn't the mean's error. In 173 test designs the innermost atoms alone moved the mean by at most about 0.25 eV.", "bulk_HSE06_and_r2SCAN_edges_seconds_on_16_CPUs": 103, "crystals": ["ZrO₂ is indexed in P21/c, with a = 5.131 Å, b = 5.232 Å, c = 5.290 Å, β = 99.2°, as DFT relaxed it."], "structure_relaxed_by_PET_MAD": {"cell_angstrom": [[-10.472, 6.743, 0.0], [-11.512, -6.743, 0.0], [0.0, 0.0, 30.127]], "elements": ["O", "O", "O", "O", "O", "O", "O", "O", "O", "O", "O", "O", "Zr", "Zr", "Zr", "Zr", "Zr", "Zr", "Zr", "Zr", "Zr", "Zr", "Zr", "Zr", "O", "O", "O", "O", "O", "O", "O", "O", "O", "O", "O", "O", "O", "O", "O", "O", "O", "O", "O", "O", "O", "O", "O", "O", "Zr", "Zr", "Zr", "Zr", "Zr", "Zr", "Zr", "Zr", "Zr", "Zr", "Zr", "Zr", "O", "O", "O", "O", "O", "O", "O", "O", "O", "O", "O", "O", "O", "O", "O", "O", "O", "O", "O", "O", "O", "O", "O", "O", "Zr", "Zr", "Zr", "Zr", "Zr", "Zr", "Zr", "Zr", "Zr", "Zr", "Zr", "Zr", "O", "O", "O", "O", "O", "O", "O", "O", "O", "O", "O", "O", "Sn", "Sn", "Sn", "Sn", "Sn", "Sn", "Sn", "Sn", "Sn", "Sn", "Sn", "Sn", "Sn", "Sn", "Sn", "Sn", "Sn", "Sn", "Sn", "Sn", "Sn", "Sn", "Sn", "Sn", "Sn", "Sn", "Sn", "Sn", "Sn", "Sn", "Sn", "Sn", "Sn", "Sn", "Sn", "Sn", "Sn", "Sn", "Sn", "Sn", "Sn", "Sn", "Sn", "Sn", "Sn", "Sn", "Sn", "Sn", "Sn", "Sn", "Sn", "Sn", "Sn", "Sn", "Sn", "Sn", "Sn", "Sn", "Sn", "Sn", "Sn", "Sn", "Sn", "Sn"], "positions_angstrom": [[-11.336, 3.567, 5.5], [-15.52, -3.177, 5.5], [-8.192, -3.177, 5.5], [-15.732, 2.902, 5.769], [-8.403, 2.902, 5.769], [-12.588, -3.841, 5.769], [-3.177, -1.284, 5.839], [-17.834, -1.284, 5.839], [-10.505, -1.284, 5.839], [-6.686, -0.474, 6.024], [-9.83, 6.27, 6.024], [-14.014, -0.474, 6.024], [-11.669, 5.273, 6.437], [-15.854, -1.471, 6.437], [-8.526, -1.471, 6.437], [-4.935, -1.862, 6.503], [-8.079, 4.881, 6.503], [-12.264, -1.862, 6.503], [-10.31, 2.312, 6.693], [-14.494, -4.432, 6.693], [-17.638, 2.312, 6.693], [-14.295, 1.599, 6.773], [-6.967, 1.599, 6.773], [-11.151, -5.144, 6.773], [-8.874, 0.697, 7.093], [-1.545, 0.697, 7.093], [-16.202, 0.697, 7.093], [-12.226, 1.574, 7.156], [-4.898, 1.574, 7.156], [-9.082, -5.169, 7.156], [-10.03, 4.116, 7.619], [-14.214, -2.627, 7.619], [-6.886, -2.627, 7.619], [-14.348, 3.471, 7.751], [-7.02, 3.471, 7.751], [-11.204, -3.272, 7.751], [-4.719, -0.917, 8.326], [-19.375, -0.917, 8.326], [-12.047, -0.917, 8.326], [-12.206, 5.175, 8.499], [-16.39, -1.568, 8.499], [-9.062, -1.568, 8.499], [-14.226, 0.945, 8.73], [-6.898, 0.945, 8.73], [-11.082, -5.798, 8.73], [-10.292, 1.859, 8.908], [-2.964, 1.859, 8.908], [-17.62, 1.859, 8.908], [-12.204, 0.882, 9.282], [-4.876, 0.882, 9.282], [-19.532, 0.882, 9.282], [-8.779, 0.402, 9.359], [-1.451, 0.402, 9.359], [-16.107, 0.402, 9.359], [-14.085, 4.445, 9.516], [-18.27, -2.299, 9.516], [-10.941, -2.299, 9.516], [-10.647, 3.968, 9.632], [-14.83, -2.783, 9.633], [-7.509, -2.782, 9.636], [-12.513, 2.984, 10.006], [-5.181, 2.982, 10.006], [-9.366, -3.756, 10.008], [-5.475, -2.861, 10.205], [-8.628, 3.916, 10.202], [-12.812, -2.84, 10.206], [-3.323, -0.344, 10.39], [-17.983, -0.343, 10.392], [-10.649, -0.338, 10.393], [-10.83, 5.769, 10.577], [-14.992, -0.974, 10.577], [-7.653, -0.967, 10.567], [-8.478, 1.395, 11.15], [-12.695, -5.361, 11.167], [-15.866, 1.349, 11.188], [-12.798, 0.756, 11.314], [-5.459, 0.754, 11.315], [-20.165, 0.747, 11.289], [-10.624, 3.286, 11.787], [-14.815, -3.478, 11.795], [-7.482, -3.449, 11.785], [-13.96, 4.15, 11.824], [-6.629, 4.135, 11.817], [-10.824, -2.589, 11.832], [-15.9, 3.219, 12.156], [-8.556, 3.227, 12.149], [-12.746, -3.51, 12.165], [-12.54, 2.591, 12.186], [-5.212, 2.58, 12.197], [-9.38, -4.18, 12.226], [-7.408, -0.029, 12.373], [-0.109, -0.026, 12.38], [-14.708, -0.031, 12.374], [-3.838, -0.483, 12.416], [-18.542, -0.453, 12.417], [-11.158, -0.478, 12.424], [-5.679, -1.424, 12.833], [-8.84, 5.331, 12.812], [-13.025, -1.398, 12.812], [-1.884, -0.612, 13.061], [-16.498, -0.687, 13.122], [-9.199, -0.564, 13.024], [-14.4, 1.928, 13.113], [-7.073, 1.936, 13.142], [-11.284, -4.812, 13.155], [-11.449, 1.292, 13.443], [-4.161, 1.233, 13.484], [-18.804, 1.24, 13.39], [-14.735, 0.972, 16.078], [-17.353, 2.631, 15.764], [-20.634, -2.334, 15.847], [-19.944, 4.269, 15.564], [-23.288, -0.616, 16.047], [-22.557, 5.926, 16.155], [-25.951, 1.114, 15.684], [-28.554, 2.697, 15.922], [-13.245, 3.544, 15.927], [-15.904, 5.245, 15.957], [-18.964, 0.143, 16.125], [-18.606, 6.898, 16.094], [-21.704, 1.892, 15.998], [-21.228, 8.508, 15.49], [-24.339, 3.624, 15.777], [-26.888, 5.325, 15.331], [-11.768, 2.568, 18.676], [-14.393, 4.241, 18.704], [-17.477, -0.853, 18.718], [-17.012, 5.942, 18.744], [-20.173, 0.907, 18.83], [-19.677, 7.649, 18.78], [-22.812, 2.573, 18.782], [-25.384, 4.234, 18.547], [-24.225, 7.016, 18.818], [-16.42, 2.009, 18.693], [-30.041, 3.691, 18.678], [-19.017, 3.681, 18.459], [-22.143, -1.362, 18.774], [-21.568, 5.314, 18.843], [-24.811, 0.313, 18.791], [-27.397, 2.006, 18.773], [-14.573, 0.815, 21.693], [-17.191, 2.5, 21.693], [-20.329, -2.557, 21.693], [-19.809, 4.186, 21.693], [-22.947, -0.871, 21.693], [-22.427, 5.872, 21.693], [-25.565, 0.815, 21.693], [-28.183, 2.5, 21.693], [-13.658, 3.765, 21.693], [-16.276, 5.451, 21.693], [-19.415, 0.393, 21.693], [-18.894, 7.137, 21.693], [-22.033, 2.079, 21.693], [-21.512, 8.822, 21.693], [-24.651, 3.765, 21.693], [-27.269, 5.451, 21.693], [-11.695, 2.5, 24.627], [-14.313, 4.186, 24.627], [-17.451, -0.871, 24.627], [-16.931, 5.872, 24.627], [-20.069, 0.815, 24.627], [-19.549, 7.558, 24.627], [-22.687, 2.5, 24.627], [-25.305, 4.186, 24.627], [-24.391, 7.137, 24.627], [-16.537, 2.079, 24.627], [-30.147, 3.765, 24.627], [-19.155, 3.765, 24.627], [-22.293, -1.293, 24.627], [-21.773, 5.451, 24.627], [-24.911, 0.393, 24.627], [-27.529, 2.079, 24.627]]}, "structure_relaxed_by_DFT": {"cell_angstrom": [[-10.472, 6.743, 0.0], [-11.512, -6.743, 0.0], [0.0, 0.0, 30.127]], "elements": ["O", "O", "O", "O", "O", "O", "O", "O", "O", "O", "O", "O", "Zr", "Zr", "Zr", "Zr", "Zr", "Zr", "Zr", "Zr", "Zr", "Zr", "Zr", "Zr", "O", "O", "O", "O", "O", "O", "O", "O", "O", "O", "O", "O", "O", "O", "O", "O", "O", "O", "O", "O", "O", "O", "O", "O", "Zr", "Zr", "Zr", "Zr", "Zr", "Zr", "Zr", "Zr", "Zr", "Zr", "Zr", "Zr", "O", "O", "O", "O", "O", "O", "O", "O", "O", "O", "O", "O", "O", "O", "O", "O", "O", "O", "O", "O", "O", "O", "O", "O", "Zr", "Zr", "Zr", "Zr", "Zr", "Zr", "Zr", "Zr", "Zr", "Zr", "Zr", "Zr", "O", "O", "O", "O", "O", "O", "O", "O", "O", "O", "O", "O", "Sn", "Sn", "Sn", "Sn", "Sn", "Sn", "Sn", "Sn", "Sn", "Sn", "Sn", "Sn", "Sn", "Sn", "Sn", "Sn", "Sn", "Sn", "Sn", "Sn", "Sn", "Sn", "Sn", "Sn", "Sn", "Sn", "Sn", "Sn", "Sn", "Sn", "Sn", "Sn", "Sn", "Sn", "Sn", "Sn", "Sn", "Sn", "Sn", "Sn", "Sn", "Sn", "Sn", "Sn", "Sn", "Sn", "Sn", "Sn", "Sn", "Sn", "Sn", "Sn", "Sn", "Sn", "Sn", "Sn", "Sn", "Sn", "Sn", "Sn", "Sn", "Sn", "Sn", "Sn"], "positions_angstrom": [[-11.336, 3.567, 5.5], [-15.52, -3.177, 5.5], [-8.192, -3.177, 5.5], [-15.732, 2.902, 5.769], [-8.403, 2.902, 5.769], [-12.588, -3.841, 5.769], [-3.177, -1.284, 5.839], [-17.834, -1.284, 5.839], [-10.505, -1.284, 5.839], [-6.686, -0.474, 6.024], [-9.83, 6.27, 6.024], [-14.014, -0.474, 6.024], [-11.669, 5.273, 6.437], [-15.854, -1.471, 6.437], [-8.526, -1.471, 6.437], [-4.935, -1.862, 6.503], [-8.079, 4.881, 6.503], [-12.264, -1.862, 6.503], [-10.31, 2.312, 6.693], [-14.494, -4.432, 6.693], [-17.638, 2.312, 6.693], [-14.295, 1.599, 6.773], [-6.967, 1.599, 6.773], [-11.151, -5.144, 6.773], [-8.874, 0.697, 7.093], [-1.545, 0.697, 7.093], [-16.202, 0.697, 7.093], [-12.226, 1.574, 7.156], [-4.898, 1.574, 7.156], [-9.082, -5.169, 7.156], [-10.03, 4.116, 7.619], [-14.214, -2.627, 7.619], [-6.886, -2.627, 7.619], [-14.348, 3.471, 7.751], [-7.02, 3.471, 7.751], [-11.204, -3.272, 7.751], [-4.719, -0.917, 8.326], [-19.375, -0.917, 8.326], [-12.047, -0.917, 8.326], [-12.206, 5.175, 8.499], [-16.39, -1.568, 8.499], [-9.062, -1.568, 8.499], [-14.226, 0.945, 8.73], [-6.898, 0.945, 8.73], [-11.082, -5.798, 8.73], [-10.292, 1.859, 8.908], [-2.964, 1.859, 8.908], [-17.62, 1.859, 8.908], [-12.204, 0.882, 9.282], [-4.876, 0.882, 9.282], [-19.532, 0.882, 9.282], [-8.779, 0.402, 9.359], [-1.451, 0.402, 9.359], [-16.107, 0.402, 9.359], [-14.085, 4.445, 9.516], [-18.27, -2.299, 9.516], [-10.941, -2.299, 9.516], [-10.641, 3.968, 9.652], [-14.819, -2.784, 9.656], [-7.5, -2.784, 9.66], [-12.516, 2.989, 9.992], [-5.188, 2.982, 9.99], [-9.372, -3.748, 9.993], [-5.473, -2.862, 10.18], [-8.625, 3.913, 10.173], [-12.812, -2.842, 10.177], [-3.324, -0.342, 10.368], [-17.982, -0.346, 10.369], [-10.649, -0.339, 10.37], [-10.814, 5.774, 10.551], [-14.988, -0.974, 10.557], [-7.647, -0.967, 10.552], [-8.47, 1.402, 11.116], [-12.69, -5.357, 11.136], [-15.868, 1.352, 11.162], [-12.775, 0.762, 11.292], [-5.446, 0.752, 11.289], [-20.146, 0.748, 11.269], [-10.612, 3.288, 11.75], [-14.81, -3.496, 11.753], [-7.474, -3.477, 11.751], [-13.973, 4.151, 11.796], [-6.641, 4.127, 11.792], [-10.842, -2.594, 11.806], [-15.889, 3.208, 12.171], [-8.549, 3.216, 12.14], [-12.74, -3.516, 12.175], [-12.53, 2.601, 12.189], [-5.201, 2.578, 12.193], [-9.367, -4.154, 12.247], [-7.403, -0.038, 12.379], [-0.096, -0.029, 12.368], [-14.715, -0.038, 12.373], [-3.85, -0.483, 12.404], [-18.555, -0.455, 12.402], [-11.179, -0.464, 12.421], [-5.704, -1.426, 12.793], [-8.858, 5.33, 12.775], [-13.055, -1.397, 12.749], [-1.885, -0.613, 12.998], [-16.52, -0.682, 13.053], [-9.21, -0.548, 12.949], [-14.384, 1.923, 13.064], [-7.076, 1.93, 13.11], [-11.298, -4.827, 13.132], [-11.432, 1.312, 13.403], [-4.183, 1.223, 13.451], [-18.836, 1.217, 13.38], [-14.503, 0.812, 15.894], [-17.075, 2.47, 15.508], [-20.613, -2.332, 15.728], [-19.733, 4.094, 15.306], [-23.264, -0.61, 15.926], [-22.301, 5.723, 15.864], [-25.891, 1.085, 15.707], [-28.56, 2.622, 15.865], [-13.175, 3.496, 15.812], [-15.81, 5.204, 15.898], [-18.896, 0.148, 16.02], [-18.532, 6.784, 15.956], [-21.585, 1.841, 15.95], [-21.151, 8.445, 15.501], [-24.321, 3.596, 15.569], [-26.854, 5.263, 15.258], [-11.813, 2.532, 18.519], [-14.432, 4.246, 18.547], [-17.502, -0.828, 18.6], [-17.076, 5.937, 18.615], [-20.242, 0.938, 18.704], [-19.705, 7.646, 18.612], [-22.851, 2.6, 18.636], [-25.429, 4.246, 18.334], [-24.25, 6.995, 18.678], [-16.433, 2.002, 18.464], [-29.919, 3.63, 18.52], [-19.044, 3.676, 18.266], [-22.035, -1.484, 18.58], [-21.624, 5.338, 18.649], [-24.677, 0.232, 18.654], [-27.292, 1.906, 18.646], [-14.543, 0.783, 21.52], [-17.161, 2.469, 21.52], [-20.299, -2.589, 21.52], [-19.779, 4.155, 21.52], [-22.917, -0.903, 21.52], [-22.397, 5.841, 21.52], [-25.535, 0.783, 21.52], [-28.153, 2.469, 21.52], [-13.628, 3.733, 21.52], [-16.246, 5.419, 21.52], [-19.384, 0.362, 21.52], [-18.864, 7.105, 21.52], [-22.002, 2.047, 21.52], [-21.482, 8.791, 21.52], [-24.62, 3.733, 21.52], [-27.238, 5.419, 21.52], [-11.665, 2.469, 24.453], [-14.283, 4.155, 24.453], [-17.421, -0.903, 24.453], [-16.901, 5.841, 24.453], [-20.039, 0.783, 24.453], [-19.519, 7.526, 24.453], [-22.657, 2.469, 24.453], [-25.275, 4.155, 24.453], [-24.36, 7.105, 24.453], [-16.506, 2.047, 24.453], [-30.116, 3.733, 24.453], [-19.124, 3.733, 24.453], [-22.262, -1.324, 24.453], [-21.742, 5.419, 24.453], [-24.88, 0.362, 24.453], [-27.498, 2.047, 24.453]]}, "run_times": ["search of a film's placings with PET-MAD (172 atoms): 158 s on 16 vCPUs (AMD EPYC).", "r²SCAN+rVV10 relaxation of a slab, 5 runs (64 to 172 atoms): 94 to 876 s each on 16 vCPUs (AMD EPYC, Intel Xeon).", "r²SCAN+rVV10 levels of a slab (172 atoms): 129 s on 16 vCPUs (AMD EPYC)."]}